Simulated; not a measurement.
{"formula": "NbMnAu2", "space_group": "P4/mmm", "property": "plasma frequency and Fermi velocity", "method": {"name": "r²SCAN", "program": "The DFT code and BoltzTraP2 26.3.1", "known_error": "In our tests on 28 metals, its plasma frequencies missed the measured ones by 13% in the median and were mostly too high, most of all in the magnets Fe and FeSn, at 1.7 and 2.6 times the measured."}, "notes": ["BoltzTraP2 interpolated the bands from 351 irreducible k-points. The sums over the Fermi surface are at 300 K, without spin–orbit coupling. The plasma frequency is Drude's, unscreened. All electrons are taken to have one mean free path λ, which isn't calculated. Correlations that make electrons heavier are left out.", "These are the figures of the magnetic order that is given, and can change much with that order.", "The remaining notes are on the crystal's structure and ground state.", "r²SCAN can give a metal moments that are too large, or that the real one lacks, and can choose the wrong order."], "values": {"plasma_frequency_eV": 5.12, "rms_fermi_velocity_1e5_m_per_s": 5.55, "resistivity_times_mean_free_path_1e-16_ohm_m2": 11.3, "lowest_plasma_frequency_eV": 2.79, "highest_plasma_frequency_eV": 5.96, "resistivity_times_mean_free_path_along_best_axis_1e-16_ohm_m2": 8.57, "resistivity_times_mean_free_path_along_worst_axis_1e-16_ohm_m2": 30.2}, "structure": {"cell": {"a": 2.894, "c": 8.035}, "sites": [["Nb", "1a", 0, 0, 0], ["Mn", "1b", 0, 0, 0.5], ["Au", "2h", 0.5, 0.5, 0.2599]], "relaxed_in": "r²SCAN", "starting_structure": "a calculated one from the Alexandria database"}, "ground_state": {"method": "r²SCAN", "program": "dft", "energy_above_hull_meV_per_atom": 67, "magnetic_order": "antiferromagnetic"}, "notes_on_the_results": {"notes": ["The plasma frequency is 5.96 eV in the ab plane and 2.79 along c, with a root mean square of 5.12. On their own k-mesh, these sums have 0.55 states per eV and atom at the Fermi level.", "The resistivity times λ is 8.57 × 10⁻¹⁶ Ω m² in the ab plane and 30.2 along c, with a harmonic mean of 11.3."]}, "run_times": {"this_property": ["r²SCAN single point with band energies, 5 runs (8 atoms, 800 k-points, spin-polarised): from 15 s (bands at 157 k-points) to 60 s (bands at 320 k-points) on 16 vCPUs, summing to 2.9 min.", "BoltzTraP2, band interpolation and Boltzmann transport, 3 runs (8 atoms): from 10 s (12 bands, 60 irreducible k-points) to 12 s (14 bands, 157 irreducible k-points) on 4 vCPUs (AMD EPYC), summing to 33 s.", "Together these used 48 vCPU-minutes."]}}